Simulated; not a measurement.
{"formula": "Sr4LaMg5", "space_group": "P4/mmm", "property": "magnetic ground state among collinear orders", "method": {"name": "r²SCAN", "program": "dft", "known_error": "On metals with no moment on V to Ni or in an f shell in our tests, it told rightly whether a magnet has a net moment or is an antiferromagnet in 4 of 7, gave moments to 7 of 18 that have no magnetic order, and made weak magnets' moments several times too large. Its competing phases and elements may have used any of our builds. Put on one zero, their energies agreed within 0.13 meV per atom in nine of ten, but about one magnetic run in fifty ended in another state."}, "notes": ["The moments are spins alone, and a site's is that within a sphere whose radius is about 0.4 of its atom's shortest bond.", "The polarisation is averaged over about 0.1 eV."], "caution": "Some of these results are doubtful; see the notes after them.", "structure": {"cell": {"a": 4.12, "c": 21.119}, "sites": [["Sr", "2g", 0, 0, 0.1934], ["Sr", "2g", 0, 0, 0.3974], ["La", "1a", 0, 0, 0], ["Mg", "1d", 0.5, 0.5, 0.5], ["Mg", "2h", 0.5, 0.5, 0.0893], ["Mg", "2h", 0.5, 0.5, 0.2964]], "relaxed_in": "r²SCAN", "starting_structure": "a calculated one from the Alexandria database"}, "values": {"magnetic_order": "ferromagnetic", "kind_of_order_is_decided_in_this_method": false, "net_moment_μB_per_formula_unit": 0.3, "magnetisation_T": 0.01, "site_moments_μB": {"La": 0.15}, "spin_polarisation_at_fermi_level_percent": 2, "list_of_orders": [{"order": "parallel spins", "energy_meV_per_magnetic_atom": 0}, {"order": "spins opposed in all of the La–La pairs at 20.95 Å", "energy_meV_per_magnetic_atom": 0.4}, {"order": "no moments", "energy_meV_per_magnetic_atom": 22}]}, "ground_state": {"method": "r²SCAN", "program": "dft", "energy_above_hull_meV_per_atom": 38}, "notes_on_the_results": {"notes": ["By their coarse meshes of k-points, the list's energies can be several meV off.", "The magnetic order is undecided, since the lowest states are too close to rank with confidence. One of them has opposed spins and no net moment, and the values are for another. DFT often gives a metal weak moments that the real one lacks, so this one's may not be real.", "This is the lowest state found from eight collinear starts. The list's distances and energies, per La, are from rougher runs with fewer k-points, on the structure relaxed from parallel spins. With the two compared states relaxed and with the full k-points, the best other state lies 0.2 meV per La higher."]}}